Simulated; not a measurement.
{"material": "amorphous Zn₄₆Mg₂₈Hf₂₁In₅ oxide", "family": "amorphous oxide semiconductors", "design": {"base": "Zn", "second": "In", "second_percent": 5, "third": "Mg", "third_percent": 28, "fourth": "Hf", "fourth_percent": 21}, "nominal_atomic_percent": {"Hf": 9.4, "In": 2.24, "Mg": 12.53, "O": 55.26, "Zn": 20.58}, "method": "One cell of this glass, which learned potentials quenched from the melt and DFT then relaxed. One cell's values scatter about the glass's. Springs kept the hot anions from pairing. So fast a quench leaves more disorder than a real glass has, and the composition may really crystallise or unmix. VASP then calculated the cells in r²SCAN+rVV10 at one k-point, without spin. A cell counts as relaxed if no force is over 0.15 eV/Å. A learned potential proposes how the ions follow a strain or a field, and directions in which it slides are pinned. That can leave one cell's modulus a fifth too high. The moduli are Voigt's averages, an upper bound. Neighbours are counted within 1.32 times the cation's usual distance to its three nearest anions, and their means are over the cations. The mean bond length averages each kind of bond's median. The formation energy is from the elements' crystals and molecules, whose runs had their own cutoff and k-meshes, with no correction. The electrons' responses are plain r²SCAN's. The spectrum is of independent electrons on a finer mesh, with the empty bands raised by HSE06's shift. Tauc's line is fitted where α is 30,000 to 200,000 per cm, and no gap is given where it ends well below the cells' lowest transitions. The index is at 633 nm, from ε∞ in a finite field, with that spectrum's dispersion.", "check_against_measurements": {"summary": "Against measurements on dense films and bulk glasses of oxides and oxynitrides, this method's mean error, and its root-mean-square error in a change, were: density 1% low and 5% (45 cases); Young's modulus 18% low and 21% (29 cases); index 1% high and 3% (34 cases); dielectric constant κ 3% low and 37% (76 cases); Tauc gap 13% low and 23% (31 cases, and 1 with no value). Over amorphous materials of all sorts, they were 1% high and 2% for 50 bond lengths, and 1% high and 13% for 53 coordination numbers. No formation energy or thermal conductivity was compared.", "properties": {"density": {"bar": "met", "least_change_taken_as_resolved": "12%"}, "Young's modulus": {"bar": "missed, with an error in a change of 21% (23% among films), against a bar of 11% and 64% for predicting no change", "least_change_taken_as_resolved": "26%"}, "refractive index": {"bar": "missed, with an error in a change of 4.1% among films, against a bar of 3.5% and 19% for predicting no change", "least_change_taken_as_resolved": "7%"}, "dielectric constant κ": {"bar": "missed, with an error in a change of 37% (45% among films), against a bar of 15% and 90% for predicting no change", "least_change_taken_as_resolved": "57%"}, "mean bond length": {"bar": "missed, with an error in a change of 2.7% among films, against a bar of 2% and 22% for predicting no change", "least_change_taken_as_resolved": "4%"}, "mean coordination number": {"bar": "missed, with an error in a change of 13% (15% among films), against a bar of 10% and 69% for predicting no change", "least_change_taken_as_resolved": "17%"}}}, "atoms_in_the_cell": {"Hf": 10, "In": 2, "Mg": 12, "O": 56, "Zn": 21}, "density_g_per_cm3": 6.024, "youngs_modulus_gpa": 112.348, "mean_coordination": 4.867, "mean_bond_length_angstrom": 2.036, "formation_energy_ev_per_atom": -2.497, "static_dielectric_constant": 13.543, "refractive_index": 1.929, "bulk_modulus_gpa": 108.776, "shear_modulus_gpa": 42.304, "electronic_dielectric_constant": 3.6, "hse06_gap_between_levels_at_gamma_ev": 3.555, "failures": [], "structure_from_the_learned_potential": {"cubic_cell_side_angstrom": 10.836, "positions_angstrom": {"Hf": [[7.809, 10.04, 3.273], [0.781, 0.03, 4.261], [5.388, 2.048, 3.628], [1.945, 3.717, 2.913], [7.374, 0.783, 8.496], [4.044, 7.074, 6.627], [1.642, 7.046, 9.055], [10.747, 9.089, 1.024], [3.938, 4.473, 8.637], [7.024, 7.802, 5.662]], "In": [[4.136, 1.56, 0.695], [1.909, 9.887, 6.942]], "Mg": [[0.218, 0.9, 9.221], [0.998, 5.994, 1.053], [0.472, 1.655, 1.219], [6.721, 7.31, 2.24], [4.038, 6.339, 3.487], [9.181, 9.07, 8.553], [1.928, 3.615, 10.639], [3.06, 2.468, 5.523], [5.223, 9.309, 8.944], [3.616, 6.933, 0.853], [3.709, 1.408, 8.398], [7.463, 1.731, 1.248]], "O": [[7.261, 9.657, 9.286], [5.109, 5.519, 7.359], [1.805, 8.085, 0.026], [5.237, 6.072, 1.902], [7.535, 0.58, 6.329], [5.667, 4.731, 9.928], [5.355, 6.676, 4.934], [0.156, 9.658, 5.862], [8.774, 4.617, 10.05], [1.423, 1.236, 5.867], [7.578, 6.997, 0.499], [0.835, 9.328, 2.887], [2.505, 5.648, 2.333], [6.384, 3.356, 4.791], [2.549, 5.822, 7.624], [2.843, 5.438, 10.228], [3.574, 3.055, 7.293], [0.733, 1.756, 3.208], [2.703, 6.868, 5.062], [9.519, 0.093, 4.212], [9.326, 2.134, 1.556], [2.626, 9.82, 4.905], [5.718, 2.717, 1.573], [2.37, 2.44, 1.311], [4.134, 10.557, 10.529], [3.649, 2.765, 9.842], [10.56, 6.406, 5.036], [4.494, 0.427, 2.457], [1.57, 3.876, 4.89], [10.773, 4.411, 7.058], [9.46, 0.224, 8.287], [0.67, 10.806, 0.176], [4.781, 7.929, 10.376], [0.304, 8.069, 8.018], [3.769, 3.249, 3.656], [8.038, 7.873, 3.729], [8.579, 8.632, 6.68], [9.07, 9.929, 1.675], [5.608, 8.352, 7.053], [7.764, 5.958, 6.019], [5.334, 0.32, 8.048], [3.074, 8.408, 7.937], [7.205, 1.098, 3.109], [2.029, 0.273, 8.585], [7.478, 2.763, 7.794], [0.497, 4.172, 1.474], [9.368, 3.08, 5.072], [4.525, 1.059, 5.151], [6.568, 9.262, 1.796], [3.794, 8.262, 2.576], [6.211, 9.535, 4.613], [0.291, 2.719, 9.948], [9.652, 8.46, 10.291], [10.386, 7.097, 1.695], [7.182, 1.739, 10.218], [0.26, 5.875, 9.948]], "Zn": [[9.784, 7.063, 3.45], [9.436, 2.049, 3.466], [9.331, 4.951, 5.829], [9.309, 6.501, 10.671], [5.47, 4.461, 1.056], [7.76, 9.036, 0.198], [2.168, 8.22, 3.733], [5.698, 10.744, 6.174], [7.7, 2.495, 5.921], [2.334, 9.97, 10.228], [7.221, 3.638, 9.436], [4.725, 9.463, 1.233], [10.368, 4.283, 8.877], [9.248, 10.561, 6.242], [6.128, 4.91, 5.793], [1.39, 5.519, 5.883], [10.349, 7.829, 6.279], [6.086, 6.592, 10.251], [0.275, 2.783, 5.971], [4.318, 9.989, 3.921], [9.725, 3.665, 0.529]]}}, "structure_relaxed_by_dft": {"cubic_cell_side_angstrom": 10.804, "positions_angstrom": {"Hf": [[7.799, 10.004, 3.275], [0.788, 0.013, 4.235], [5.39, 2.052, 3.633], [1.939, 3.699, 2.908], [7.353, 0.758, 8.458], [4.004, 7.091, 6.601], [1.607, 7.034, 9.024], [10.72, 9.059, 1.01], [3.931, 4.498, 8.634], [6.992, 7.772, 5.635]], "In": [[4.145, 1.573, 0.684], [1.971, 9.967, 6.882]], "Mg": [[0.216, 0.9, 9.195], [0.993, 5.972, 1.054], [0.468, 1.664, 1.2], [6.697, 7.306, 2.215], [4.033, 6.283, 3.483], [9.158, 9.001, 8.502], [1.91, 3.615, 10.608], [3.081, 2.484, 5.502], [5.192, 9.309, 8.932], [3.603, 6.912, 0.851], [3.711, 1.451, 8.367], [7.443, 1.671, 1.237]], "O": [[7.23, 9.599, 9.227], [5.116, 5.598, 7.405], [1.779, 8.073, 0.028], [5.226, 6.059, 1.9], [7.493, 0.558, 6.307], [5.646, 4.716, 9.906], [5.326, 6.64, 4.942], [0.189, 9.633, 5.875], [8.721, 4.6, 10.025], [1.467, 1.216, 5.843], [7.551, 6.98, 0.489], [0.827, 9.284, 2.87], [2.495, 5.64, 2.327], [6.372, 3.373, 4.798], [2.538, 5.818, 7.607], [2.828, 5.443, 10.217], [3.614, 3.093, 7.258], [0.739, 1.74, 3.194], [2.686, 6.831, 5.037], [9.507, 0.064, 4.208], [9.293, 2.118, 1.543], [2.634, 9.772, 4.855], [5.737, 2.706, 1.584], [2.374, 2.443, 1.31], [4.13, 10.532, 10.489], [3.634, 2.783, 9.817], [10.521, 6.354, 5.022], [4.495, 0.449, 2.442], [1.585, 3.84, 4.889], [10.749, 4.369, 7.049], [9.437, 0.201, 8.267], [0.671, 10.778, 0.172], [4.746, 7.9, 10.321], [0.196, 7.947, 8.015], [3.788, 3.278, 3.636], [8.01, 7.834, 3.72], [8.54, 8.617, 6.627], [9.049, 9.927, 1.669], [5.533, 8.426, 6.976], [7.741, 5.94, 6.054], [5.308, 0.344, 8.035], [3.0, 8.413, 7.907], [7.212, 1.107, 3.131], [2.036, 0.323, 8.565], [7.533, 2.75, 7.784], [0.479, 4.155, 1.498], [9.352, 3.047, 5.057], [4.52, 1.052, 5.142], [6.558, 9.259, 1.778], [3.794, 8.23, 2.559], [6.19, 9.487, 4.558], [0.282, 2.703, 9.942], [9.615, 8.437, 10.259], [10.352, 7.077, 1.682], [7.109, 1.701, 10.186], [0.259, 5.828, 9.945]], "Zn": [[9.768, 7.026, 3.438], [9.382, 2.027, 3.45], [9.293, 4.912, 5.834], [9.277, 6.48, 10.622], [5.477, 4.448, 1.063], [7.751, 9.029, 0.19], [2.155, 8.159, 3.698], [5.659, 10.646, 6.167], [7.675, 2.463, 5.901], [2.331, 9.953, 10.188], [7.176, 3.604, 9.418], [4.713, 9.441, 1.215], [10.312, 4.249, 8.861], [9.238, 10.542, 6.233], [6.099, 4.89, 5.851], [1.378, 5.485, 5.883], [10.322, 7.81, 6.228], [6.076, 6.583, 10.184], [0.287, 2.749, 5.955], [4.316, 9.941, 3.873], [9.671, 3.678, 0.555]]}}, "run_times": ["melt and quench on the learned potential PET-MAD-S 1.6 (with VASP's single points, to correct its pressure), 6 runs (96 to 103 atoms): 2,488 to 3,713 s each on 16 vCPUs (AMD EPYC).", "r²SCAN+rVV10 relaxation in VASP, 6 runs (96 to 103 atoms): 841 to 1,948 s each on 16 vCPUs (AMD EPYC, Intel Xeon).", "r²SCAN response to a field in VASP, 4 runs (98 to 103 atoms): 982 to 2,093 s each on 16 vCPUs (AMD EPYC, Intel Xeon).", "r²SCAN+rVV10 force constants in VASP, 4 runs (98 to 103 atoms): 1,333 to 2,052 s each on 16 vCPUs (AMD EPYC, Intel Xeon).", "r²SCAN+rVV10 elastic constants in VASP, 6 runs (96 to 103 atoms): 2,328 to 3,596 s each on 16 vCPUs (AMD EPYC, Intel Xeon).", "HSE06 levels in VASP, 4 runs (98 to 103 atoms): 169 to 333 s each on 16 vCPUs (AMD EPYC, Intel Xeon).", "r²SCAN optical spectrum in VASP, 4 runs (98 to 103 atoms): 1,111 to 1,311 s each on 16 vCPUs (AMD EPYC, Intel Xeon)."]}